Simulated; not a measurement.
{"formula": "Ca2GaAlO5", "space_group": "Cmc2_1", "property": "relaxed structure and formation energy", "method": {"name": "r²SCAN", "program": "dft", "known_error": "On oxides and halides in our tests, it missed measured formation enthalpies by 0.07 eV per atom and volumes by 1% on average. Its competing phases and elements may have used any of our builds. Put on one zero, their energies agreed within 0.13 meV per atom in nine of ten, but about one magnetic run in fifty ended in another state."}, "notes": ["A learned potential took the relaxation's first steps, and DFT finished it. No distortion of lower symmetry was looked for, except any that an order of spins or orbitals brings, so the crystal may be unstable against one.", "The hull is built from a list of measured and predicted phases of these elements, in the same method. Most of those were relaxed by a learned potential and then loosely by DFT, which in a few left the potential's cell as it was.", "A label such as Ca1 counts that element's sites, in the structure's order.", "The formation energy is relative to fcc Ca, α-Ga, fcc Al and O₂ molecules.", "The gap in r²SCAN is typically 20 to 30% too narrow, by our tests."], "structure": {"cell": {"a": 3.118, "b": 12.5, "c": 10.333}, "sites": [["Ca", "4a", 0, 0.0959, 0], ["Ca", "4a", 0, 0.1471, 0.3735], ["Ga", "4a", 0, 0.2203, 0.6514], ["Al", "4a", 0, 0.4671, 0.2252], ["O", "4a", 0, 0.0549, 0.6424], ["O", "4a", 0, 0.2759, 0.0209], ["O", "4a", 0, 0.3138, 0.2702], ["O", "4a", 0, 0.3761, 0.6766], ["O", "4a", 0, 0.4946, 0.8892]], "relaxed_in": "r²SCAN", "before_relaxation": {"source": "a calculated one from the Alexandria database", "space_group": "Cmc2_1", "cell": {"a": 3.164, "b": 12.616, "c": 10.526}, "sites": [["Ca", "4a", 0, 0.0933, 0], ["Ca", "4a", 0, 0.1473, 0.3662], ["Ga", "4a", 0, 0.2216, 0.6442], ["Al", "4a", 0, 0.4642, 0.2226], ["O", "4a", 0, 0.0552, 0.64], ["O", "4a", 0, 0.2743, 0.0124], ["O", "4a", 0, 0.3119, 0.2614], ["O", "4a", 0, 0.3774, 0.6721], ["O", "4a", 0, 0.496, 0.8846]]}}, "values": {"formation_energy_eV_per_atom": -2.913, "energy_above_hull_meV_per_atom": 64, "cohesive_energy_eV_per_atom": 5.67, "band_gap_eV": 4.21, "gap_is_direct": false, "least_direct_gap_eV": 4.4, "density_g_per_cm3": 4.24, "volume_Å3_per_atom": 11.19, "magnetic_order": "none", "dimensions_of_bonding": 3, "is_polar": true, "nearest_neighbours_Å": {"Al–O": 1.76, "Ga–O": 1.96, "Ca–O": 2.26}, "neighbours": {"Ca1": "8 O (6 at 2.26 to 2.43 and 2 at 3.06 Å)", "Ca2": "8 O (7 at 2.34 to 2.58 and 1 at 3.01 Å) and 1 Ga at 3.01 Å [1 more O at 3.48 Å]", "Ga": "6 O at 1.96 to 2.07 Å [GaO₆ octahedron, angles 79 to 100°]", "Al": "5 O at 1.76 to 2.02 Å [AlO₅ trigonal bipyramid]", "O1": "2 Al at 1.80 Å (120° apart), 1 Ga at 2.07 Å and 2 Ca at 2.39 and 3.01 Å", "O2": "2 Ga at 2.06 Å and 3 Ca (1 at 2.26 and 2 at 2.38 Å)", "O3": "1 Al at 1.97 Å, 2 Ga at 2.03 Å and 3 Ca (1 at 2.34 and 2 at 3.06 Å)", "O4": "1 Ga at 1.96 Å, 1 Al at 2.02 Å (Ga–O–Al 173°) and 4 Ca (2 at 2.43 and 2 at 2.58 Å)", "O5": "1 Al at 1.76 Å and 4 Ca (2 at 2.31 and 2 at 2.36 Å)"}, "shortest_distances_of_other_pairs_Å": {"Ga–Al": 2.92, "Ca–Ca": 3.12, "Ga–Ga": 3.12, "Al–Al": 3.12, "Ca–Al": 3.14}, "lowest_mixture_of_other_formulas": [{"formula": "Ca2Al2O5", "space_group": "Ima2", "share_of_atoms": 0.5, "formation_energy_eV_per_atom": -3.308, "structure_is_from": "the Materials Project"}, {"formula": "Ca3Ga4O9", "space_group": "Cmm2", "share_of_atoms": 0.444, "formation_energy_eV_per_atom": -2.57, "structure_is_from": "the Materials Project"}, {"formula": "CaO", "space_group": "Fm-3m", "share_of_atoms": 0.056, "formation_energy_eV_per_atom": -3.219, "structure_is_from": "the Materials Project"}], "energy_above_that_mixture_meV_per_atom": 62}, "notes_on_the_results": {"notes": ["Through its 8 O, Ca1 shares faces with 3 Ca, edges with 3 Ca, 3 Ga and 4 Al, and corners with 4 Ca and 3 Ga. Through its 8 O, Ca2 shares faces with 3 Ca and 1 Ga, edges with 3 Ca, 2 Ga and 2 Al, and corners with 4 Ca, 2 Ga and 3 Al. Through its 6 O, Ga shares a face with 1 Ca, edges with 5 Ca, 2 Ga and 2 Al, and corners with 5 Ca and 1 Al. Through its 5 O, Al shares edges with 6 Ca and 2 Ga, and corners with 3 Ca, 1 Ga and 2 Al (Al–O–Al 120°).", "The crystal lies 64 meV per atom above another structure of this formula, one from OQMD in space group Ima2. That structure has a formation energy of −2.977 eV per atom and 11.5 Å³ per atom, and is listed with 18 atoms in its primitive cell. On its own mesh of k-points, that structure's gap is 3.5 eV in r²SCAN.", "No moments survive from a start with parallel spins.", "The band gap is indirect, from a point near k = (0.34, 1, 0) to Γ. The least direct gap lies at Γ. Here k is in the reciprocal axes of the conventional cell."]}, "run_times": {"relaxation_and_ground_state": ["The learned potential PET-MAD, first guess at the structure, which DFT may not use (18 atoms): 12 s on 4 vCPUs (AMD EPYC).", "r²SCAN single point, 2 runs (18 atoms): 26 s (81 k-points, spin-polarised) and 55 s (180 k-points) on 4 vCPUs (Intel Xeon).", "r²SCAN relaxation (18 atoms, 81 k-points, 6 steps): 7 s on 16 vCPUs (AMD EPYC).", "r²SCAN single point with band energies (18 atoms, 81 k-points, bands at 85 k-points): 22 s on 16 vCPUs (Intel Xeon).", "r²SCAN single point with band energies (18 atoms, 81 k-points, bands at 11 k-points): 32 s on 4 vCPUs (Intel Xeon).", "Together these used 16 vCPU-minutes."]}}